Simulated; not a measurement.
{"formula": "NiRu", "space_group": "Pmmn", "property": "magnetic ordering temperature, exchange couplings and magnons", "method": {"name": "r²SCAN linear response, with a classical Monte Carlo", "program": "The DFT code and UppASD 6.0.2"}, "notes": ["The spins are turned slightly, with all the electrons free to relax, and the energy is mapped on E = −Σ J e·e over pairs of unit vectors, so a positive J favours parallel spins.", "The model leaves out anisotropy, which can hold a collinear order against a small gain.", "The Curie–Weiss temperature is much rougher than an ordering temperature, and can have the wrong sign where couplings compete.", "A coupling's neighbours are the number of such pairs that an atom of its first site has, on average."], "caution": "Some of these results are doubtful; see the notes after them.", "structure": {"origin_choice": 2, "cell": {"a": 2.63, "b": 3.625, "c": 5.085}, "sites": [["Ni", "2a", 0.25, 0.25, 0.1134], ["Ru", "2a", 0.25, 0.25, 0.6243]], "relaxed_in": "r²SCAN", "starting_structure": "a calculated one from the Alexandria database"}, "values": {"neel_temperature_K": null, "mean_field_temperature_K": null, "curie_weiss_temperature_K": 72, "model_keeps_the_order": false, "magnon_bandwidth_meV": null, "mean_spins_with_what_they_induce_μB": {"Ni": 0.37}, "chief_couplings": [{"pair": "Ni–Ni", "distance_Å": 2.52, "neighbours": 4, "spins": "parallel", "J_meV": 1.65}, {"pair": "Ni–Ni", "distance_Å": 2.63, "neighbours": 2, "spins": "parallel", "J_meV": 7.01}, {"pair": "Ni–Ni", "distance_Å": 3.62, "neighbours": 2, "spins": "parallel", "J_meV": 0.98}, {"pair": "Ni–Ni", "distance_Å": 4.53, "neighbours": 4, "spins": "opposed", "J_meV": 0.48}, {"pair": "Ni–Ni", "distance_Å": 5.09, "neighbours": 2, "spins": "opposed", "J_meV": -2.18}, {"pair": "Ni–Ni", "distance_Å": 5.26, "neighbours": 2, "spins": "parallel", "J_meV": 1.47}]}, "ground_state": {"method": "r²SCAN", "program": "dft", "energy_above_hull_meV_per_atom": 113, "magnetic_order": "antiferromagnetic", "kind_of_order_is_decided_in_this_method": false}, "notes_on_the_results": {"notes": ["In this calculation it is a metal. The moment on Ru (0.17 μB) counts as induced, and not as a spin. Induced moments are by Hirshfeld's partitioning.", "All of one atom's couplings add up to: Ni +26.2 meV. In such a sum each counts as positive where it favours this order. The model fades them out between 12 and 24 Å, and each sum is of the faded ones, though the chief couplings are given whole. In the model, parallel spins lie 3.9 meV per spin above this order, with the structure held.", "Cooled in UppASD, the model ends in a spiral or canted state, 0.74 meV per spin below this order. That gain is 5.4% of the cooled state's energy. In that state the Ni–Ni pairs at 7.71 Å that are parallel in this order have a mean cosine of −0.94, and the Ni–Ni pairs at 10.30 Å that are opposed in this order have a mean cosine of +0.94.", "In a classical Monte Carlo (UppASD) the cooled state orders at 75 K, against 107 K in mean field. Since that state isn't the collinear order that was calculated, neither of its temperatures is given as a value. Couplings from small turns may not hold so far from the calculated order, so they suggest only that turning some spins would lower it. Moments this small change their size as they turn, which the model leaves out, so the temperatures may be wrong by a factor of two or more.", "The response is on a k-mesh of 960 points, with a smearing of 0.1 eV.", "A metal's distant couplings converge slowly. In our test on 142 metals of up to 16 atoms, by the force theorem, a k-mesh 1.5 times as fine, with the couplings faded out by 36 Å, changed the mean-field temperature by a median 1%. It changed those stiffnesses and magnon speeds that we would give as values by a median 3%, and one in ten by over 14%, and it reversed the order's stability against small turns in 9 of the metals.", "The remaining notes are on the crystal's structure and ground state.", "The magnetic order is undecided, since the lowest states are too close to rank with confidence. DFT often gives a metal weak moments that the real one lacks, so this one's may not be real."]}, "run_times": {"this_property": ["r²SCAN single point (8 atoms, 160 k-points, spin-polarised, light settings): 12 s on 4 vCPUs (Intel Xeon).", "r²SCAN single point with exchange couplings (8 atoms, 960 k-points, spin-polarised): 11 min on 16 vCPUs (Intel Xeon).", "UppASD, classical Heisenberg Monte Carlo temperature scan with the model's ground state (4 spins and 4,772 couplings per cell, supercells of some thousands of spins): 17 min on 4 vCPUs (AMD EPYC).", "Together these used 4.2 vCPU-hours."]}}